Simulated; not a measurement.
{"formula": "Cs2LiNp2S6", "space_group": "C2/m", "property": "Bader charges", "method": {"name": "r²SCAN+rVV10, with Bader's analysis of the density", "program": "our DFT code", "known_error": "In our tests on over 100 crystals, our DFT code's and VASP's mean charges of an element differed by 0.01 e in the median, and by about 0.3 e at most, in perchlorates, where our DFT code's match a calculation with all the electrons."}, "notes": ["A Bader charge is not an oxidation state: in a salt it's usually smaller, and in an alloy it also counts how the atoms share the space.", "Our own script averages the atoms' charges, and gives any maximum of the density on a bond between two like atoms of a non-metal or metalloid to those atoms.", "The values leave out spin–orbit coupling.", "The remaining notes are on the crystal's structure and ground state.", "A partly filled 5f shell has several states in r²SCAN, and a calculation can end in one that is up to 0.1 eV per atom above the lowest, with another gap and another ranking of the magnetic orders.", "The ground state's moments on neptunium are the spins alone, without the orbital moments that spin–orbit coupling brings. The real moments on neptunium, and their order, may be quite different, or they may vanish.", "r²SCAN puts the filled 5f levels of neptunium too high and the empty ones too low, so the real gap may be much wider than r²SCAN's.", "r²SCAN+rVV10 can choose the wrong magnetic order, or give one to a crystal that really has none."], "caution": "The crystal's structure or ground state is in some doubt; see the notes after the results.", "structure": {"cell": {"a": 6.948, "b": 11.816, "c": 8.337, "beta": 104.58}, "sites": [["Cs", "4g", 0, 0.1611, 0], ["Li", "2c", 0, 0, 0.5], ["Np", "4h", 0, 0.3326, 0.5], ["S", "4i", 0.298, 0, 0.3254], ["S", "8j", 0.2268, 0.1744, 0.6754]], "relaxed_in": "r²SCAN+rVV10", "starting_structure": "a calculated one from the Alexandria database"}, "values": {"mean_charges_e": {"Cs": 0.82, "Li": 0.91, "Np": 2.04, "S": -1.1}, "mean_basin_volumes_Å3": {"Cs": 37.1, "Li": 4.2, "Np": 18.6, "S": 33.2}}, "ground_state": {"method": "r²SCAN+rVV10", "program": "our DFT code", "energy_above_hull_meV_per_atom": 71, "magnetic_order": "ferromagnetic", "kind_of_order_is_decided_in_this_method": false}, "notes_on_the_results": {"notes": ["The basins leave out 5% of the cell, where the density is under 0.001 electrons per bohr³.", "The remaining notes are on the crystal's structure and ground state.", "The magnetic order is undecided, since an order that lay near or below parallel spins in rougher runs has no final run on this structure."]}, "run_times": {"this_property": ["Our DFT code, r²SCAN+rVV10 single point with Bader charges (22 atoms, 72 k-points, spin-polarised): 26 min on 16 vCPUs (Intel Xeon)."]}}